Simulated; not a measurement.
{"formula": "RbB3N2H12", "space_group": "P2_1/c", "property": "band gap under pressure", "method": {"name": "r²SCAN, from cells of slightly less and more volume with the shape and atoms relaxed, at 0 K", "program": "dft", "known_error": "In our tests of r²SCAN on nine mostly stiff crystals without moments, the gap's dE/d ln V was on average 1.0 eV from the measured one and its dE/dP 7 meV per GPa, though a soft crystal's error per GPa can be many times that."}, "notes": ["The remaining notes are on the crystal's structure and ground state.", "The gap in r²SCAN is typically 20 to 30% too narrow, by our tests."], "values": {"gap_slope_with_pressure_meV_per_GPa": 149, "gap_slope_with_log_volume_eV": -1.85, "least_direct_gap_slope_with_log_volume_eV": -1.75, "hydrostatic_bulk_modulus_GPa": 12.4}, "structure": {"cell": {"a": 7.462, "b": 4.741, "c": 19.362, "beta": 96.93}, "sites": [["Rb", "4e", 0.0218, 0.1344, 0.1306], ["B", "4e", 0.2495, 0.1423, 0.3088], ["B", "4e", 0.2825, 0.6408, 0.5123], ["B", "4e", 0.398, 0.7051, 0.142], ["N", "4e", 0.427, 0.693, 0.0637], ["N", "4e", 0.4507, 0.0262, 0.3141], ["H", "4e", 0.1334, 0.7406, 0.5164], ["H", "4e", 0.1495, -0.0186, 0.2731], ["H", "4e", 0.2458, 0.1233, 0.7825], ["H", "4e", 0.2051, 0.3463, 0.8674], ["H", "4e", 0.2497, 0.6102, 0.149], ["H", "4e", 0.3212, 0.6639, 0.4529], ["H", "4e", 0.2859, 0.1083, 0.0292], ["H", "4e", 0.4094, 0.5504, 0.6618], ["H", "4e", 0.4265, 0.4869, 0.0487], ["H", "4e", 0.4541, 0.6752, 0.8329], ["H", "4e", 0.4477, 0.2316, 0.9423], ["H", "4e", 0.4852, 0.0034, 0.265]], "relaxed_in": "r²SCAN", "starting_structure": "a measured one from the Crystallography Open Database"}, "ground_state": {"method": "r²SCAN", "program": "dft", "energy_above_hull_meV_per_atom": 44, "band_gap_eV": 6.62, "magnetic_order": "none"}, "notes_on_the_results": {"notes": ["With 2% less and more volume (steps of 0.02 in ln V), and the shape and atoms relaxed, the pressure changes by +0.26 and −0.23 GPa, which is a bulk modulus of 12.4 GPa. Each 1% of volume changes a by 0.27%, b by 0.53% and c by 0.24%, and the angles too.", "The r²SCAN gap changes by +37 meV when squeezed and by −37 meV when stretched, so dE/d ln V is −1.85 eV and dE/dP is 148.8 meV per GPa.", "The least direct gap changes by +35 meV when squeezed and by −35 meV when stretched, so its dE/d ln V is −1.75 eV and its dE/dP is 140.5 meV per GPa."]}, "run_times": {"this_property": ["r²SCAN relaxation in a fixed cell, 9 runs (72 atoms, 70 k-points): from 24 s (3 steps) to 50 s (6 steps) on 16 vCPUs (AMD EPYC), summing to 5.5 min.", "r²SCAN single point with band energies, 3 runs (72 atoms, 18 k-points): from 13 s (bands at 38 k-points) to 15 s (bands at 37 k-points) on 16 vCPUs (AMD EPYC), summing to 41 s.", "Together these used 1.7 vCPU-hours."]}}